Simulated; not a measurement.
{"material": "amorphous In₈₇Zn₇Sn₆ oxide", "family": "amorphous oxide semiconductors", "design": {"base": "In", "second": "Zn", "second_percent": 7, "third": "Sn", "third_percent": 6, "fourth": null, "fourth_percent": 0}, "nominal_atomic_percent": {"In": 34.87, "O": 59.92, "Sn": 2.4, "Zn": 2.81}, "method": "One cell of this glass, which learned potentials quenched from the melt and DFT then relaxed. One cell's values scatter about the glass's. Springs kept the hot anions from pairing. So fast a quench leaves more disorder than a real glass has, and the composition may really crystallise or unmix. VASP then calculated the cells in r²SCAN+rVV10 at one k-point, without spin. A cell counts as relaxed if no force is over 0.15 eV/Å. A learned potential proposes how the ions follow a strain or a field, and directions in which it slides are pinned. That can leave one cell's modulus a fifth too high. The moduli are Voigt's averages, an upper bound. Neighbours are counted within 1.32 times the cation's usual distance to its three nearest anions, and their means are over the cations. The mean bond length averages each kind of bond's median. The formation energy is from the elements' crystals and molecules, whose runs had their own cutoff and k-meshes, with no correction. The electrons' responses are plain r²SCAN's. ε∞ is from our DFT code, by perturbation theory on a 3×3×3 mesh, with the cells as VASP had relaxed them. The ions' part of κ is VASP's, with Born charges from a finite field at one k-point. The spectrum is VASP's, of independent electrons on a 3×3×3 mesh, with the empty bands raised by HSE06's shift. Tauc's line is fitted where α is 30,000 to 200,000 per cm, and no gap is given where it ends well below the cells' lowest transitions. The index is at 633 nm, from our DFT code's ε∞, with that spectrum's dispersion.", "check_against_measurements": {"summary": "Against measurements on dense films and bulk glasses of oxides and oxynitrides, this method's mean error, and its root-mean-square error in a change, were: density 1% low and 5% (45 cases); Young's modulus 18% low and 21% (29 cases); index 1% high and 3% (34 cases); dielectric constant κ 3% low and 37% (76 cases); Tauc gap 13% low and 23% (31 cases, and 1 with no value). Over amorphous materials of all sorts, they were 1% high and 2% for 50 bond lengths, and 1% high and 13% for 53 coordination numbers. No formation energy or thermal conductivity was compared. Those cases had ε∞ from VASP's finite field at one k-point, so the index and κ with our DFT code's ε∞ haven't been compared with measurements.", "properties": {"density": {"bar": "met", "least_change_taken_as_resolved": "12%"}, "Young's modulus": {"bar": "missed, with an error in a change of 21% (23% among films), against a bar of 11% and 64% for predicting no change", "least_change_taken_as_resolved": "26%"}, "refractive index": {"bar": "missed, with an error in a change of 4.1% among films, against a bar of 3.5% and 19% for predicting no change", "least_change_taken_as_resolved": "7%"}, "dielectric constant κ": {"bar": "missed, with an error in a change of 37% (45% among films), against a bar of 15% and 90% for predicting no change", "least_change_taken_as_resolved": "57%"}, "mean bond length": {"bar": "missed, with an error in a change of 2.7% among films, against a bar of 2% and 22% for predicting no change", "least_change_taken_as_resolved": "4%"}, "mean coordination number": {"bar": "missed, with an error in a change of 13% (15% among films), against a bar of 10% and 69% for predicting no change", "least_change_taken_as_resolved": "17%"}}}, "atoms_in_the_cell": {"In": 34, "O": 58, "Sn": 2, "Zn": 3}, "density_g_per_cm3": 6.543, "youngs_modulus_gpa": 100.352, "mean_coordination": 5.538, "mean_bond_length_angstrom": 2.134, "formation_energy_ev_per_atom": -1.748, "static_dielectric_constant": 15.719, "refractive_index": 2.165, "bulk_modulus_gpa": 107.846, "shear_modulus_gpa": 37.308, "electronic_dielectric_constant": 4.366, "hse06_gap_between_levels_at_gamma_ev": 2.073, "failures": [], "structure_from_the_learned_potential": {"cubic_cell_side_angstrom": 11.074, "positions_angstrom": {"In": [[10.523, 9.055, 1.452], [1.563, 5.816, 10.666], [7.288, 7.373, 2.721], [5.276, 9.748, 1.878], [7.14, 5.908, 9.065], [2.48, 9.12, 9.872], [0.85, 9.846, 6.918], [2.329, 10.676, 4.22], [2.524, 8.035, 2.268], [3.217, 3.145, 5.335], [8.389, 0.421, 1.281], [1.664, 1.036, 0.902], [5.659, 8.944, 7.954], [10.354, 7.28, 7.931], [4.728, 8.164, 4.846], [10.318, 1.274, 3.878], [4.275, 2.137, 2.316], [8.266, 0.468, 7.317], [7.088, 2.826, 3.93], [6.203, 10.996, 4.745], [9.338, 9.171, 4.652], [3.807, 0.409, 7.396], [0.297, 1.61, 6.978], [1.369, 4.68, 2.62], [4.558, 5.435, 2.659], [9.542, 6.216, 0.111], [1.483, 7.219, 5.196], [9.0, 3.764, 6.676], [9.717, 5.403, 4.017], [7.792, 9.025, 10.333], [4.06, 3.443, 10.066], [3.815, 5.865, 7.779], [5.959, 3.164, 7.421], [4.62, 6.882, 10.978]], "O": [[4.003, 9.897, 8.745], [4.552, 2.071, 8.446], [5.471, 7.325, 1.719], [10.522, 3.151, 8.258], [8.566, 1.96, 2.793], [4.632, 4.379, 6.212], [7.332, 4.969, 7.229], [8.929, 2.155, 0.138], [1.451, 3.28, 6.375], [5.094, 10.002, 6.18], [1.776, 0.41, 7.848], [10.694, 8.317, 6.072], [0.636, 8.787, 8.734], [7.315, 10.063, 8.509], [1.188, 10.44, 10.91], [2.378, 9.055, 5.703], [10.912, 1.401, 1.776], [2.578, 6.097, 1.462], [0.971, 9.204, 2.91], [10.33, 5.45, 6.587], [8.81, 7.29, 4.091], [8.757, 7.414, 9.225], [8.39, 4.79, 10.217], [5.75, 0.705, 2.85], [5.183, 7.216, 6.789], [6.425, 9.109, 3.678], [1.947, 6.12, 6.907], [3.509, 1.108, 5.41], [0.216, 7.333, 0.483], [4.65, 4.858, 0.482], [5.278, 4.807, 8.9], [2.573, 1.013, 2.739], [5.923, 6.356, 4.08], [6.111, 7.657, 9.691], [0.033, 5.8, 9.232], [8.519, 7.856, 1.051], [9.447, 10.335, 2.894], [0.509, 6.217, 3.714], [0.518, 4.169, 0.74], [10.216, 11.072, 7.902], [2.403, 4.414, 9.116], [6.784, 10.32, 0.609], [8.097, 10.505, 5.556], [3.806, 9.459, 3.339], [3.062, 7.033, 9.574], [3.412, 2.06, 0.387], [6.463, 1.866, 5.678], [9.596, 1.941, 5.81], [3.626, 8.836, 0.595], [9.118, 5.059, 1.924], [5.653, 3.609, 2.771], [8.092, 4.391, 4.823], [3.25, 6.859, 3.989], [9.488, 10.18, 11.01], [0.494, 0.178, 5.166], [7.844, 2.381, 8.083], [10.804, 3.495, 3.456], [3.104, 3.841, 3.365]], "Sn": [[9.903, 3.219, 1.545], [0.819, 4.615, 7.763]], "Zn": [[10.791, 10.462, 9.62], [6.381, 5.599, 5.701], [8.961, 3.063, 9.565]]}}, "structure_relaxed_by_dft": {"cubic_cell_side_angstrom": 11.015, "positions_angstrom": {"In": [[10.47, 9.217, 1.308], [1.598, 5.789, 10.573], [7.358, 7.238, 2.689], [5.173, 9.538, 1.818], [7.175, 5.848, 9.135], [2.421, 9.035, 9.841], [0.909, 9.777, 6.918], [2.312, 10.572, 4.209], [2.259, 7.883, 2.231], [3.218, 3.144, 5.294], [8.057, 0.477, 1.317], [1.596, 1.083, 0.868], [5.619, 8.859, 7.873], [10.271, 7.251, 7.865], [4.705, 8.077, 4.749], [10.254, 1.344, 3.791], [4.238, 2.018, 2.359], [8.212, 0.452, 7.165], [7.028, 2.826, 4.068], [6.352, 10.809, 4.645], [9.696, 9.218, 4.458], [3.846, 0.378, 7.301], [0.297, 1.587, 6.896], [1.279, 4.613, 2.593], [4.53, 5.356, 2.646], [9.648, 6.232, 0.219], [1.533, 7.14, 5.198], [8.974, 3.754, 6.699], [9.669, 5.484, 4.141], [7.74, 9.006, 10.239], [4.087, 3.377, 10.038], [3.877, 5.806, 7.732], [5.98, 3.122, 7.439], [4.603, 6.795, 10.913]], "O": [[3.937, 9.789, 8.661], [4.557, 2.011, 8.422], [5.538, 7.273, 1.647], [10.506, 3.117, 8.251], [8.439, 2.024, 2.828], [4.677, 4.304, 6.192], [7.343, 4.981, 7.277], [8.598, 2.225, 0.23], [1.444, 3.253, 6.316], [5.125, 9.935, 6.09], [1.81, 0.441, 7.774], [10.758, 8.226, 6.048], [0.613, 8.748, 8.724], [7.278, 9.994, 8.381], [1.081, 10.368, 10.922], [2.444, 8.985, 5.707], [10.867, 1.689, 1.713], [2.563, 5.942, 1.433], [0.759, 9.109, 3.04], [10.313, 5.423, 6.516], [8.814, 7.38, 4.142], [8.75, 7.389, 9.22], [8.498, 4.78, 10.258], [5.808, 0.632, 2.767], [5.185, 7.141, 6.697], [6.355, 8.986, 3.578], [2.027, 5.995, 6.843], [3.474, 1.098, 5.333], [0.416, 7.463, 0.518], [4.707, 4.778, 0.514], [5.297, 4.747, 8.902], [2.518, 0.903, 2.683], [5.927, 6.275, 4.024], [6.082, 7.598, 9.618], [0.086, 5.82, 9.144], [8.591, 7.906, 1.036], [9.39, 10.464, 2.749], [0.533, 6.237, 3.656], [0.157, 4.475, 0.742], [10.167, 11.008, 7.799], [2.388, 4.314, 9.123], [6.601, 10.226, 0.512], [8.256, 10.391, 5.404], [3.674, 9.307, 3.249], [3.087, 6.959, 9.463], [3.369, 2.056, 0.42], [6.503, 1.706, 5.756], [9.556, 1.972, 5.744], [3.485, 8.665, 0.605], [8.826, 5.214, 2.071], [5.538, 3.508, 2.926], [8.024, 4.413, 4.889], [3.231, 6.744, 3.93], [9.314, 10.307, 10.886], [0.414, 0.092, 5.079], [7.856, 2.352, 8.069], [10.623, 3.589, 3.466], [2.999, 3.748, 3.315]], "Sn": [[9.583, 3.353, 1.586], [0.855, 4.572, 7.732]], "Zn": [[10.667, 10.444, 9.536], [6.401, 5.606, 5.703], [8.958, 3.005, 9.563]]}}, "run_times": ["r²SCAN response to a field in our DFT code, 4 runs (97 to 98 atoms): 30 to 32 s each on one H100."]}